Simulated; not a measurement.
{"material": "amorphous Ge₃₁Sb₇Se₆₂", "nominal_atomic_percent": {"Ge": 31.0, "Sb": 7.0, "Se": 62.0}, "how_its_cells_were_made": "A learned potential (a NEP) cooled 6 melts of about 100 atoms (starting temperature 1200 K) at 0.7 K/ps, under 0.3 GPa, and another, PET-MAD, annealed them. VASP, in r²SCAN+rVV10 without spin, then relaxed each glass's atoms and volume at 0 K. The melts were cooled under a load, which was chosen to bring six trial glasses near their measured densities. So fast a quench leaves more disorder than a real glass has, and the composition may really crystallise or unmix.", "cell": "Number 1 of 6. One cell's values scatter about the glass's.", "atoms_in_the_cell": {"Ge": 30, "Sb": 6, "Se": 60}, "structure": {"method": "A learned potential's quench, last relaxed in r²SCAN+rVV10 by our DFT code.", "cubic_cell_side_angstrom": 14.222, "positions_angstrom": {"Ge": [[12.97, 9.03, 12.29], [3.42, 1.96, 4.69], [3.27, 6.17, 11.78], [9.63, 0.32, 6.01], [5.62, 5.69, 9.94], [9.48, 2.76, 0.88], [0.45, 4.63, 4.62], [11.97, 7.86, 8.59], [2.97, 12.66, 12.33], [6.99, 13.47, 13.99], [1.54, 1.93, 12.63], [13.95, 2.55, 9.49], [2.11, 8.15, 4.14], [7.13, 1.28, 8.87], [12.13, 2.48, 13.06], [2.85, 9.6, 6.18], [5.54, 10.58, 1.86], [5.28, 12.68, 10.31], [3.77, 5.21, 3.29], [13.29, 5.78, 11.35], [2.11, 13.03, 5.2], [12.61, 1.83, 6.8], [12.79, 12.91, 5.11], [13.26, 7.53, 4.97], [6.72, 4.25, 8.35], [11.01, 5.96, 0.61], [10.19, 11.5, 13.06], [6.29, 2.5, 2.61], [1.1, 5.69, 12.81], [2.44, 9.22, 13.86]], "Sb": [[9.55, 11.28, 9.77], [10.94, 14.13, 2.25], [4.34, 9.33, 9.24], [8.34, 7.55, 7.86], [8.69, 9.61, 2.61], [7.11, 5.99, 2.06]], "Se": [[8.44, 3.13, 9.56], [6.76, 0.21, 10.93], [13.86, 3.75, 7.45], [12.5, 3.89, 0.65], [1.66, 3.77, 14.14], [7.1, 7.53, 10.18], [7.08, 1.73, 0.48], [12.33, 5.56, 4.17], [1.01, 6.73, 6.06], [11.49, 6.94, 12.32], [5.14, 7.06, 3.61], [5.05, 11.53, 12.4], [13.26, 0.97, 4.67], [13.0, 0.51, 8.77], [1.94, 13.63, 2.87], [4.88, 8.37, 6.9], [11.05, 12.78, 6.74], [7.36, 5.57, 6.52], [8.42, 10.38, 11.92], [6.53, 10.19, 3.98], [11.69, 10.11, 14.16], [7.06, 9.26, 0.56], [0.32, 11.87, 6.26], [4.24, 8.06, 12.88], [1.88, 1.75, 2.88], [5.51, 0.95, 4.21], [5.31, 2.43, 7.86], [3.65, 4.17, 5.45], [14.05, 6.9, 9.41], [10.05, 1.53, 12.94], [7.82, 13.81, 7.34], [10.37, 2.51, 6.47], [4.63, 3.82, 1.55], [10.92, 12.89, 11.27], [14.1, 9.05, 3.4], [1.57, 5.63, 2.58], [1.27, 11.0, 12.72], [0.6, 7.64, 14.2], [9.07, 7.17, 3.33], [3.0, 13.34, 10.07], [3.37, 6.37, 9.4], [9.25, 12.57, 0.81], [12.19, 3.67, 10.83], [12.18, 11.96, 3.04], [5.98, 11.36, 8.55], [12.09, 8.96, 6.49], [7.88, 3.94, 3.55], [3.13, 10.08, 1.76], [3.96, 11.62, 5.28], [8.96, 4.92, 13.98], [5.53, 12.92, 1.63], [5.08, 4.65, 12.02], [2.5, 0.75, 6.5], [1.87, 2.84, 10.41], [13.72, 0.73, 12.76], [10.4, 6.12, 8.61], [2.02, 10.12, 8.4], [11.82, 9.86, 9.91], [3.13, 0.45, 13.64], [8.85, 14.15, 3.81]]}}, "density": {"method": "The volume that VASP's r²SCAN+rVV10 gave after the learned potential's quench.", "known_error": "It was about 4% under the measured density in 32 chalcogenide glasses and films.", "g_per_cm3": 4.41}, "thermal_conductivity": {"method": "Calculated by the harmonic theory of Allen and Feldman, in r²SCAN+rVV10 without spin, by our plane-wave PAW DFT code. That relaxed the cell's atoms again at its volume, to 0.003 eV/Å, and found its force constants by perturbation theory, at 300 eV and Γ. They were interpolated to 4×4×4 wavevectors, with the long-ranged forces of the Born charges. A mode's diffusivity sums its couplings to the others by the heat flux, and we gave that sum's delta function a Gaussian's standard deviation of 0.42 meV, which is four spacings of the lower half of the modes. The modes have Bose–Einstein statistics, and the structure is frozen at every temperature. Anharmonicity, the long free paths of sound waves, any electrons' heat and a film's interfaces are left out.", "known_error": "It usually reads low, and it failed its check on changes. For about 35 chalcogenide glasses and films at room temperature, it gave a median of about 0.75 of the measured value, and 0.6 to 1.15 for eight in ten. Most bulk selenides read about 0.7, as did Ge₂Sb₂Te₅, the best-measured film, while one laboratory's films and two Te-rich glasses mostly read high. It followed the changes among bulk Ge–Ga–Se glasses, but among like tellurides it did worse than assuming none. Other temperatures are unchecked, and many such glasses soften or crystallise below 600 K.", "at_300_k_w_per_m_k": 0.162, "along_x_y_and_z_at_300_k_w_per_m_k": [0.163, 0.193, 0.128], "by_temperature_w_per_m_k": {"100 K": 0.143, "150 K": 0.153, "200 K": 0.158, "250 K": 0.16, "300 K": 0.162, "400 K": 0.163, "500 K": 0.164, "600 K": 0.164}}, "dielectric_response": {"method": "Perturbation theory in r²SCAN+rVV10 by our DFT code, on one shifted k-point, with the ions' part from the harmonic modes at Γ. One soft mode can dominate that part in a cell.", "known_error": "These weren't checked against measurements, and defect levels in a quenched cell's gap can inflate them. In 99 chalcogenide cells the electronic constant was a median 6% above that of a method in VASP, and the static one 9%.", "electronic_dielectric_constant": 7.58, "static_dielectric_constant": 12.1, "mean_born_charges_e": {"Ge": 2.35, "Sb": 2.49, "Se": -1.42}}, "run_times": ["r²SCAN+rVV10 relaxation, perturbation theory with a field and Allen–Feldman sums in our DFT code (96 atoms): 1,075 s on 16 vCPUs (AMD EPYC)."]}